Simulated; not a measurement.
{"formula": "Ca4As2O", "space_group": "I4/mmm", "property": "surface energy and band edges", "of": {"face": "(1 0 3)", "termination": "half a plane of Ca, with As at 1.36 Å beneath it as cut"}, "method": {"name": "r²SCAN on a slab, with HSE06 for the band edges that are marked so", "program": "dft", "known_error": "In our tests on ten faces, ionisation energies were on average 0.4 eV off in HSE06 and 0.8 in r²SCAN, and up to 1.1 and 1.7 too low (MgO), and seven faces' affinities 0.3 and 0.4 eV off on average, and up to 0.9 and 1.2; the surface energy is untested."}, "notes": ["The band edges are the crystal's own, and leave out the face's states in the gap.", "The cut leaves half of one plane on each side, and a face that ends in a whole plane can have very different values.", "The cut breaks 17.2 Ca–As (3.10 to 3.25 Å) and 6.4 Ca–O (2.27 to 2.64 Å) bonds per nm², for the two new faces together.", "The slab is bare and stoichiometric. A learned potential (PET-OMat) chose its cut and starting positions, from which r²SCAN relaxed it, with its middle held. A reconstruction may have been missed.", "The remaining notes are on the crystal's structure and ground state.", "The gap in r²SCAN is typically 20 to 30% too narrow, by our tests."], "caution": "Some of these results are doubtful; see the notes after them.", "structure": {"cell": {"a": 4.534, "c": 15.389}, "sites": [["Ca", "4c", 0, 0.5, 0], ["Ca", "4e", 0, 0, 0.1713], ["As", "4e", 0, 0, 0.363], ["O", "2a", 0, 0, 0]], "relaxed_in": "r²SCAN", "starting_structure": "a calculated one from the Materials Project", "slab": {"atoms": 84, "thickness_A": 20.4, "surface_cell": {"a": 9.07, "b": 10.52, "gamma": 102.4}}}, "values": {"surface_energy_J_per_m2": 0.93, "ionisation_energy_eV": 2.24, "electron_affinity_eV": 0.66, "ionisation_energy_hse06_eV": 2.41, "electron_affinity_hse06_eV": 0.46, "gap_at_face_eV": 0.97, "empty_surface_states_below_conduction_bottom_eV": 0.61, "tensile_surface_stress_averaged_over_directions_N_per_m": -0.1, "outer_atoms_move_out_from_slab_middle_A": {"Ca": {"least": -0.6, "greatest": -0.14}}}, "ground_state": {"method": "r²SCAN", "program": "dft", "energy_above_hull_meV_per_atom": 0, "magnetic_order": "none"}, "notes_on_the_results": {"notes": ["The lowest of the face's empty states lies only 1.27 eV under the vacuum level, and so may reach well outside the face.", "Another cut of this face gives 0.97 J/m²."]}, "run_times": {"this_property": ["The learned potential PET-OMat, first guess at the structure, which DFT may not use (7 atoms): 14 s on 4 vCPUs (AMD EPYC).", "The learned potential PET-OMat, screening and relaxations of candidate slabs, 3 runs (at most 128 atoms): from 46 s (1 face) to 3.6 min (14 faces) on 16 vCPUs (AMD EPYC), summing to 5.5 min.", "r²SCAN relaxation in a fixed cell (14 atoms, 16 k-points, cell with vacuum, 5 steps): 18 s on 4 vCPUs (AMD EPYC).", "r²SCAN relaxation in a fixed cell, 9 runs (cell with vacuum): from 9 s (21 atoms, 16 k-points, 2 steps) to 92 s (84 atoms, 9 k-points, 5 steps) on 16 vCPUs (AMD EPYC), summing to 7.1 min.", "r²SCAN single point, 8 runs: from 9 s (7 atoms, 100 k-points) to 45 s (28 atoms, 9 k-points, cell with vacuum) on 4 vCPUs (AMD EPYC), summing to 2.7 min.", "r²SCAN single point, 12 runs (cell with vacuum): from 16 s (56 atoms, 3 k-points) to 77 s (84 atoms, 12 k-points) on 16 vCPUs (AMD EPYC), summing to 8.5 min.", "r²SCAN single point with band energies, 5 runs (cell with vacuum): from 11 s (21 atoms, 25 k-points, bands at 17 k-points) to 2.7 min (84 atoms, 10 k-points, bands at 18 k-points) on 16 vCPUs (AMD EPYC), summing to 9.5 min.", "r²SCAN single point with band energies (7 atoms, 75 k-points, bands at 1 k-point): 6 s on 4 vCPUs (AMD EPYC).", "HSE06 single point with band energies (7 atoms, 75 k-points, bands at 1 k-point): 10 s on 16 vCPUs (AMD EPYC).", "HSE06 single point, 3 runs (cell with vacuum): from 31 s (14 atoms, 9 k-points) to 75 min (56 atoms, 3 k-points) on 16 vCPUs (AMD EPYC), summing to 86 min.", "HSE06 single point, 2 runs (56 atoms, 4 k-points, cell with vacuum): 33 to 42 min each on 32 vCPUs (AMD EPYC).", "Together these used 72 vCPU-hours.", "These runs were for 5 cuts of its faces together."]}}